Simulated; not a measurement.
{"title": "On bare rutile TiO₂(110), Zn(CH₃)₂ converts the oxide: one Ti atom leaves with CH₃ ligands, and the rest of the reagent stays", "sort": "conversion", "process": "A model of a step in thermal atomic layer etching. Materials and reagents are varied systematically, so this pair needn't be a known or workable etch.", "surface": "bare rutile TiO₂(110). The reacting atom is one of the top Ti atoms, chosen for its low coordination. It starts with 5 O as neighbours.", "notation": "Each energy is that of its equation's right side less the left, so it's negative where energy is released. What isn't in square brackets is a gas.", "series": [{"series": "On oxides, Zn(CH₃)₂ converts the oxide: a metal atom leaves with CH₃ ligands, and the rest of the reagent stays", "what_changes": "the surface", "here": "bare rutile TiO₂(110)"}, {"series": "On the (110) face of a rutile dioxide, Zn(CH₃)₂ converts the oxide: a metal atom leaves with CH₃ ligands, and the rest of the reagent stays", "what_changes": "the compound", "here": "TiO₂"}, {"series": "On bare rutile TiO₂(110), a reagent converts the oxide: one Ti atom leaves with CH₃ ligands, and the rest of the reagent stays", "what_changes": "the reagent", "here": "Zn(CH₃)₂"}], "method": {"slab": "The slab was cut from the bulk crystal, with 3 trilayers, of which the lowest is held. Its back has split water, which stands in for the crystal below. For this record DFT relaxed all but the 54 held atoms of the slab's 126 (Ti₃₆H₁₂O₇₈), in a periodic cell of 10.97 by 10.97 Å at 72° (1.15 nm²) that is 30 Å high.", "dft": "Plane-wave PAW DFT in our DFT code, with a cutoff of 570 eV (around which the plane waves fade out), the Γ point alone, Gaussian smearing of 0.02 eV and a dipole correction. Each gas is one molecule in a box, at the same cutoff. Structures were converged on r²SCAN+rVV10's own forces, to 0.03 eV/Å unless a doubt says otherwise, by our optimiser, in which a learned potential only chooses the next point. Each energy is then a single point with a search for lower electronic states, magnetic ones included. The values in HSE06-D3(BJ), rev-vdW-DF2, RPBE and ωB97M-V are such single points on r²SCAN+rVV10's structures, and not those methods' own minima or saddles. RPBE has no dispersion term, so can put a state that dispersion binds, as it does a large adsorbed molecule, far too high.", "search": "Each changed surface was searched with the potential PET-MAD-S 1.6, learned from r²SCAN without spin, with D3(BJ) added, in 480 relaxations from random starts, short hot dynamics, ligands placed anew and hops of anions. Only forms in which every ligand is whole and bonded to some metal atom or the new centre, and no other metal atom has moved by over 1.6 Å, were counted. Those counts include a deeper search, from new starts and with more moves of anions, for the surface with 2 Zn in place of its Ti atom. Molecules' shapes and spins were searched with the learned potential OrbMol-v2. DFT relaxed the lowest one or few of each, and its own lowest is given. A lower form may exist."}, "known_errors": ["This sort of step hasn't been checked against measurements on surfaces.", "A search with twice the effort and another seed led DFT to a form of one of the changed surfaces over 0.1 eV lower in 11 of 46 repeated cases (by up to 1.33 eV). Those repeats were made without any deeper search. On halides, slabs with 1.5 to 2.1 times the atoms changed 12 cases' energies by 0.076 eV on average (2.1% of their mean size), and by at most 0.22. VASP, on the same structures and where it found the same total moments, changed 26 cases' energies by 0.035 eV on average (1.3% of their mean size), and by at most 0.18. A finer k-mesh changed 24 cases' energies by 0.007 eV on average (0.2% of their mean size), and by at most 0.08.", "With two or more ligands on the atom, one search alone can miss a far lower form. ", "Molecules and crystals passed our check of the changes between like cases, against measured or tabulated enthalpies, which include the vibrations that these energies lack. r²SCAN+rVV10's mean errors, with their shares of the enthalpies' mean size, were 0.17 eV (5%) for 19 sublimations of halides, 0.10 eV (9%) for 13 gaseous dimers and adducts, 0.31 eV (33%) for 9 gas reactions that each exchange two to four F for Cl (half of it from InF₃ alone) and 0.33 eV (35%) for 4 reactions that form gaseous acetylacetonates. In the first two groups its values mostly lie above the enthalpies. On r²SCAN+rVV10's structures the four shares were 4, 8, 50 and 52% in HSE06-D3(BJ); 11, 10, 39 and 46% in rev-vdW-DF2; 43, 42, 41 and 53% in RPBE; 4, 5, 35 and 24% in ωB97M-V.", "Energies are electronic ones, extrapolated to no smearing, with no zero-point, thermal or entropy terms and no spin–orbit coupling. They hold for this slab and coverage, and the slab's size wasn't varied for this case.", "These are differences between minima. No barrier was calculated, nor any decomposition of the ligands, and each gas is the one written molecule, though some would condense or form larger ones.", "A conversion counts from the free reagent and the bare surface, so it includes the binding of all that stays. The merely adsorbed reagent may lie far lower, so a negative value doesn't show that the oxide is etched."], "doubts": ["Some of these results are doubtful; see the notes after them."], "values": [{"quantity": "energy of the conversion", "definition": "[the starting surface] + 2 Zn(CH₃)₂ → [the surface with 2 Zn in place of its Ti atom] + Ti(CH₃)₄", "eV": {"r²SCAN+rVV10": 3.1, "HSE06-D3(BJ)": 3.19, "rev-vdW-DF2": 3.92, "RPBE": 4.81, "ωB97M-V": 3.27}, "agreement": "The 4 methods with dispersion agree on the sign, and span 0.82 eV, or 26% of r²SCAN+rVV10's value. RPBE, without dispersion, has the same sign as r²SCAN+rVV10."}], "states": {"about": "All of these are r²SCAN+rVV10's, unless a key names another method. An atom's number is its place in the cell, and a bonded neighbour is any atom within about 1.3 times the sum of the covalent radii. A slab's gap and edges are those of the whole thin slab at its k-points, surface states and underside included, so they aren't the material's own. Where a molecule has no bound empty level, its LUMO is a state of its box. The dipole is the whole cell's, and is positive where its positive end is on top. Numbers differ from state to state. Positions are those of the reacting atom, its ligands and their bonded neighbours, or of the atoms around a vacancy, with the vacuum along +z.", "each": [{"state": "the starting surface", "formula": "Ti₃₆H₁₂O₇₈", "bonded_neighbours_Å": {"Ti98": "O86 1.79, O110 1.94, O109 1.94, O119 1.94, O118 1.94"}, "bonds_that_tie_it_to_the_surface_Å": {"Ti98": [1.79, 1.94, 1.94, 1.94, 1.94]}, "bader_charges_e": {"Ti98": 2.33}, "gap_eV": {"r²SCAN+rVV10": 2.27, "HSE06-D3(BJ)": 3.43}, "band_edges_from_the_vacuum_eV": {"r²SCAN+rVV10": {"highest_filled": -7.53, "lowest_empty": -5.26}, "HSE06-D3(BJ)": {"highest_filled": -8.27, "lowest_empty": -4.84}}, "dipole_e_Å": -0.52, "positions_Å": "O86 2.40 1.74 12.84; Ti98 2.40 1.73 14.64; O109 0.49 1.84 14.97; O110 2.87 3.58 14.97; O118 1.93 -0.13 14.95; O119 4.31 1.62 14.95"}, {"state": "Zn(CH₃)₂", "formula": "ZnC₂H₆", "bonded_neighbours_Å": {"Zn1": "C2 1.91, C6 1.91"}, "bader_charges_e": {"Zn1": 0.8, "C6": -0.37}}, {"state": "the surface with 2 Zn in place of its Ti atom", "formula": "Ti₃₅Zn₂H₁₂O₇₈", "other_starts_relaxed_by_dft_lie_higher_by_eV": [0.31], "bonded_neighbours_Å": {"Zn126": "O86 1.89, O108 1.90, O109 1.90, O92 1.96", "Zn127": "O86 1.89, O117 1.91, O118 1.91, O95 1.96"}, "bonds_that_tie_it_to_the_surface_Å": {"Zn126": [1.89, 1.9, 1.9, 1.96], "Zn127": [1.89, 1.91, 1.91, 1.96]}, "bader_charges_e": {"Zn126": 1.31, "Zn127": 1.31}, "gap_eV": {"r²SCAN+rVV10": 2.24, "HSE06-D3(BJ)": 3.38}, "band_edges_from_the_vacuum_eV": {"r²SCAN+rVV10": {"highest_filled": -7.7, "lowest_empty": -5.46}, "HSE06-D3(BJ)": {"highest_filled": -8.47, "lowest_empty": -5.09}}, "dipole_e_Å": -0.62, "positions_Å": "O86 2.39 1.75 12.74; O92 0.50 4.33 13.53; O95 4.29 -0.86 13.54; O108 0.24 1.83 14.98; O109 2.96 3.82 14.98; O117 1.83 -0.34 14.97; O118 4.54 1.64 14.97; Zn126 1.61 2.81 14.09; Zn127 3.18 0.66 14.06"}, {"state": "Ti(CH₃)₄", "formula": "TiC₄H₁₂", "bonded_neighbours_Å": {"Ti1": "C2 2.07, C10 2.07, C14 2.07, C6 2.07"}, "bader_charges_e": {"Ti1": 1.93, "C2": -0.47, "C6": -0.47, "C10": -0.48, "C14": -0.47}, "homo_lumo_gap_eV": {"r²SCAN+rVV10": 4.02, "HSE06-D3(BJ)": 5.35}, "positions_Å": "Ti1 8.28 8.24 8.99; C2 7.58 7.26 10.67; H3 8.01 7.71 11.57; H4 6.49 7.34 10.73; H5 7.85 6.20 10.63; C6 7.21 7.62 7.33; H7 6.17 7.99 7.39; H8 7.66 8.01 6.42; H9 7.19 6.53 7.28; C10 10.28 7.80 8.72; H11 10.83 7.95 9.65; H12 10.41 6.76 8.40; H13 10.71 8.46 7.95; C14 8.05 10.28 9.23; H15 7.03 10.52 9.55; H16 8.74 10.66 10.00; H17 8.25 10.80 8.29"}]}, "notes_on_the_results": {"doubts": ["Binding on this face swings with the number of layers. On the bare slab, split water is bound about 0.1 eV (8%) more strongly than the mean for six and seven layers, and NH₃ within 2% of it. The slab's highest filled level lies in its lower half, about 0.3 eV inside the upper half's gap."]}, "run_times": ["r²SCAN+rVV10 relaxation in our DFT code, with the learned potential PET-MAD choosing the steps, 3 runs (126 to 127 atoms): 57 to 263 s each on 16 vCPUs (AMD EPYC, Intel Xeon).", "r²SCAN+rVV10 single point in our DFT code, with a search for lower electronic states, 3 runs (126 to 127 atoms): 87 to 340 s each on 16 vCPUs (AMD EPYC, Intel Xeon).", "search for low forms with the learned potential PET-MAD and D3(BJ), 4 runs (127 to 129 atoms): 3,228 to 6,318 s each on 16 vCPUs (AMD EPYC).", "search for low forms with the learned potential PET-MAD and D3(BJ) (126 atoms): 2,694 s on 32 vCPUs (AMD EPYC).", "rev-vdW-DF2 single point in our DFT code, with a search for lower electronic states, 2 runs (126 to 127 atoms): 41 to 80 s each on 16 vCPUs (AMD EPYC, Intel Xeon).", "RPBE single point in our DFT code, with a search for lower electronic states, 2 runs (126 to 127 atoms): 26 to 40 s each on 16 vCPUs (AMD EPYC).", "HSE06-D3(BJ) single point in our DFT code, with a search for lower electronic states (126 atoms): 19 s on one H200.", "ωB97M-V single point in our DFT code, with a search for lower electronic states (126 atoms): 35 s on one H100.", "search for a molecule's low forms with the learned potential OrbMol-v2, 2 runs (9 to 17 atoms): 13 to 36 s each on 8 vCPUs (Intel Xeon).", "r²SCAN+rVV10 relaxation of a molecule in our DFT code, with the learned potential OrbMol-v2 choosing the steps, 2 runs (9 to 17 atoms): 20 to 25 s each on 16 vCPUs (AMD EPYC).", "r²SCAN+rVV10 single point of a molecule in our DFT code, with a search for lower electronic states, 2 runs (9 to 17 atoms): 43 to 76 s each on 8 vCPUs (AMD EPYC).", "rev-vdW-DF2 single point of a molecule in our DFT code, with a search for lower electronic states, 2 runs (9 to 17 atoms): 28 to 35 s each on 8 vCPUs (AMD EPYC).", "RPBE single point of a molecule in our DFT code, with a search for lower electronic states, 2 runs (9 to 17 atoms): 15 to 19 s each on 8 vCPUs (AMD EPYC).", "HSE06-D3(BJ) single point of a molecule in our DFT code, with a search for lower electronic states (9 atoms): 36 s on 8 vCPUs (AMD EPYC).", "a run of our DFT code that needed more memory (9 atoms): 50 s on 8 vCPUs (AMD EPYC).", "ωB97M-V single point of a molecule in our DFT code, with a search for lower electronic states, 2 runs (9 to 17 atoms): 15 to 18 s each on one H200.", "HSE06-D3(BJ) single point in our DFT code, with a search for lower electronic states (127 atoms): 671 s on 16 vCPUs (Intel Xeon).", "ωB97M-V single point in our DFT code, with a search for lower electronic states (127 atoms): 1,638 s on 16 vCPUs (AMD EPYC 9755).", "HSE06-D3(BJ) single point of a molecule in our DFT code, with a search for lower electronic states (17 atoms): 9 s on one H200."]}